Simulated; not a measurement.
{"formula": "AgIn2Po3I", "space_group": "Cm", "property": "orbital make-up of the electronic states", "method": {"name": "r²SCAN+rVV10, with Löwdin's projections of the states", "program": "our DFT code", "known_error": "In our tests on 61 crystals, our DFT code and VASP agreed within 0.05 eV on a centre and 1 point on a share nine times in ten, but another choice of orbitals often changes a share by 10 to 60% of itself, and typically moves a centre by 0.1 eV, or by 0.3 for an early metal's d and 0.7 for a metal's p."}, "notes": ["Our DFT code projects the states on free atoms' orbitals, made orthogonal by Löwdin's method, and our own script averages over energy, so counts and shares are approximate.", "A shell's centre is the mean energy of the middle 80% of its filled states, over all its element's atoms, and its marks are the means around their 10% and 90% points. Its count includes its share of the bonds, so a formally empty shell has one too.", "The shares of the highest filled and the lowest empty state are means over any states that are degenerate with them. Those within 0.3 eV can differ, since a flatter band nearby can outweigh that state.", "The rest of the states lies in shells that aren't named, such as most elements' outer s, or in no orbital, as between the atoms. Most metals' empty p shells aren't projected on, so their neighbours' counts and shares take in part of that weight.", "These states are calculated without spin–orbit coupling, which would split I 5p, In 5p and Po 6p, and could mix or swap the make-up of the band edges.", "The remaining notes are on the crystal's structure and ground state.", "Nearly all the compounds of Po from which the hull is built are copies of like elements' compounds, so a missing competing phase is likelier than usual.", "Without spin–orbit coupling, the gap in r²SCAN+rVV10 of a compound of Pb, Bi or Po can be far wider than the real one, as it is in PbTe and Bi₂Te₃.", "With spin–orbit coupling a gap in r²SCAN+rVV10 is usually too narrow, so it needn't be nearer the real one than the gap without."], "structure": {"cell": {"a": 14.958, "b": 4.553, "c": 8.01, "beta": 100.96}, "sites": [["Ag", "2a", 0, 0, 0], ["In", "2a", 0.2445, 0, 0.6882], ["In", "2a", 0.4842, 0, 0.4591], ["Po", "2a", 0.4383, 0, 0.7922], ["Po", "2a", 0.6806, 0, 0.467], ["Po", "2a", 0.9032, 0, 0.2662], ["I", "2a", 0.1902, 0, 0.0052]], "relaxed_in": "r²SCAN+rVV10", "starting_structure": "a guess, made by putting other elements into another crystal's structure, with its cell estimated from like compounds, by learned potentials and a fit to DFT's volumes"}, "values": {"filled_shells": {"Ag 4d": {"electrons_per_atom": 9.9, "centre_eV": -3.96, "lower_mark_eV": -4.4, "upper_mark_eV": -2.4}, "In 5s": {"electrons_per_atom": 1.2, "centre_eV": -5.86, "lower_mark_eV": -10.0, "upper_mark_eV": -3.9}, "In 5p": {"electrons_per_atom": 1.7, "centre_eV": null, "lower_mark_eV": null, "upper_mark_eV": -1.5}, "Po 6p": {"electrons_per_atom": 4.3, "centre_eV": -2.48, "lower_mark_eV": -5.2, "upper_mark_eV": -0.7}, "I 5p": {"electrons_per_atom": 5.3, "centre_eV": -2.94, "lower_mark_eV": -4.9, "upper_mark_eV": -1.6}}, "shares_within_0.3_eV_of_the_valence_band_top_percent": {"Po 6p": 81, "Ag 4d": 12, "I 5p": 2, "In 5p": 2, "the rest": 3}, "shares_within_0.3_eV_of_the_conduction_band_bottom_percent": {"Po 6p": 46, "In 5s": 28, "In 5p": 5, "I 5p": 4, "Ag 4d": 2, "the rest": 16}, "shares_of_the_highest_filled_state_percent": {"Po 6p": 84, "Ag 4d": 11, "I 5p": 1, "In 5p": 1, "the rest": 2}, "shares_of_the_lowest_empty_state_percent": {"Po 6p": 46, "In 5s": 28, "Ag 4d": 3, "In 5p": 2, "I 5p": 2, "the rest": 19}}, "ground_state": {"method": "r²SCAN+rVV10", "program": "our DFT code", "energy_above_hull_meV_per_atom": 41, "magnetic_order": "none"}, "notes_on_the_results": {"notes": ["Part of In 5p lies far down, among the s bands, which pull its lower mark down to −13.1 eV, and can pull its centre too, which comes out at −4.32 eV, so neither is given as a value.", "Energies are from the valence-band top, and states are counted down to −12 eV, or −17 for In 5s, In 5p, Po 6p and I 5p. A shell may have gaps between its marks, so its centre is a mean and needn't be a level. Weight in a distant band can pull a mark far out, and the centre too."]}, "run_times": {"this_property": ["Our DFT code, r²SCAN+rVV10 single point with density of states (7 atoms, 196 k-points, 1,183-point k-mesh for the density of states): 43 s on 16 vCPUs (AMD EPYC)."]}}